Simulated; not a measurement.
{"formula": "Sr2CoCuN", "space_group": "P4/mmm", "property": "plasma frequency and Fermi velocity", "method": {"name": "r²SCAN", "program": "The DFT code and BoltzTraP2 26.3.1", "known_error": "In our tests on 28 metals, its plasma frequencies missed the measured ones by 13% in the median and were mostly too high, most of all in the magnets Fe and FeSn, at 1.7 and 2.6 times the measured."}, "notes": ["BoltzTraP2 interpolated the bands from 630 irreducible k-points. The sums over the Fermi surface are at 300 K, without spin–orbit coupling. The plasma frequency is Drude's, unscreened. All electrons are taken to have one mean free path λ, which isn't calculated. Correlations that make electrons heavier are left out.", "These are the figures of the magnetic order that is given, and can change much with that order.", "The remaining notes are on the crystal's structure and ground state.", "r²SCAN can give a metal moments that are too large, or that the real one lacks, and can choose the wrong order.", "r²SCAN puts the magnetic metals Cr, Fe and Co too low in energy beside many of their compounds, so this crystal's energy above the hull may be too high."], "structure": {"cell": {"a": 5.358, "c": 3.553}, "sites": [["Sr", "2e", 0, 0.5, 0.5], ["Co", "1a", 0, 0, 0], ["Cu", "1c", 0.5, 0.5, 0], ["N", "1b", 0, 0, 0.5]], "relaxed_in": "r²SCAN", "starting_structure": "a calculated one from the Alexandria database"}, "values": {"plasma_frequency_eV": 3.2, "rms_fermi_velocity_1e5_m_per_s": 4.22, "resistivity_times_mean_free_path_1e-16_ohm_m2": 21.2, "lowest_plasma_frequency_eV": 3.1, "highest_plasma_frequency_eV": 3.24, "resistivity_times_mean_free_path_along_best_axis_1e-16_ohm_m2": 19.5, "resistivity_times_mean_free_path_along_worst_axis_1e-16_ohm_m2": 25.6}, "ground_state": {"method": "r²SCAN", "program": "dft", "energy_above_hull_meV_per_atom": 105, "magnetic_order": "antiferromagnetic"}, "notes_on_the_results": {"notes": ["The plasma frequency is 3.24 eV in the ab plane and 3.10 along c, with a root mean square of 3.20. On their own k-mesh, these sums have 0.45 states per eV and atom at the Fermi level.", "The resistivity times λ is 19.5 × 10⁻¹⁶ Ω m² in the ab plane and 25.6 along c, with a harmonic mean of 21.2."]}, "run_times": {"this_property": ["r²SCAN single point with band energies, 7 runs (10 atoms, 512 k-points, spin-polarised): from 14 s (bands at 48 k-points) to 45 s (bands at 320 k-points) on 16 vCPUs (AMD EPYC), summing to 3.9 min.", "BoltzTraP2, band interpolation and Boltzmann transport, 4 runs (10 atoms, 10 bands): from 5 s (48 irreducible k-points) to 10 s (630 irreducible k-points) on 4 vCPUs (AMD EPYC), summing to 28 s.", "Together these used 64 vCPU-minutes."]}}